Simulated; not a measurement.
{"material": "amorphous Al₀.₈Hf₀.₂O₁.₁₆N₀.₂₉ on GaN", "family": "amorphous insulators on GaN and silicon carbide", "design": {"channel": "GaN", "host": "Al", "guest": "Hf", "share": 0.2, "nitrogen": 0.2}, "what": "one periodic stack of amorphous Al₀.₈Hf₀.₂O₁.₁₆N₀.₂₉ and GaN(0001), with two interfaces", "formula": "Al40Ga120Hf10H18N136O65", "method": "Quenched from the melt with the learned potential PET-MAD, and partly relaxed in r²SCAN with the channel's inner planes held. The barriers use this stack's line-up, HSE06 edges for the channel, and dielectric-dependent PBE0 edges for the vibrating glass. The channel is two mirrored halves, whose backs are capped with hydrogen and face each other across a gap.", "check_against_measurements": {"summary": "Barriers for holes were compared with 18 photoemission values from three groups, mostly of simple oxides on GaN. A change of insulator within one group's values was 0.63 eV off, against 1.03 eV for predicting no change, but among the metal oxides alone it was hardly better than predicting no change. Barriers for electrons failed the same check (1.6 eV off, no better than no change), and oxynitrides, the interface's own dipole and the other properties are unchecked.", "properties": {"barrier for holes": {"bar": "missed, with an error in a change of 0.63 eV, where 0.5 was allowed and predicting no change gives 1.03", "least_change_taken_as_resolved": "0.65 eV"}}, "failed": {"barrier for electrons": "an error in a change of 1.63 eV, against a bar of 0.50 and 1.60 for predicting no change"}}, "known_limit": "Against 12 measured cases on GaN and SiC, ten of this method's conduction edges were within about 0.8 eV, as often high as low. MgO's was about 3 eV too low, and that of an oxide of Al and Ti 1.5 eV too high. So a change in the barrier for electrons between insulators was no better than predicting none.", "caveats": ["By our own rule, a cell is partly crystallised if its cations' strongest Bragg peak is over half a perfect crystal's. Glassy ones have 0.15 to 0.4 of it, and some lie between.", "The hybrid's gaps of these glasses can miss those of real films by about 2 eV either way. Silica's is 9.9 eV against a measured 8.9 (Afanas'ev and Stesmans, 2000), and MgO's barriers on GaN are 2.3 eV for holes and 0.1 for electrons, against a measured 1.2 and 2.8 (Supardan and colleagues, 2019)."], "against_photoemission": "This very pair wasn't compared. In the check's Al₂O₃ on GaN, the insulator's conduction edge over the channel's valence edge is 0.13 eV above the median of 3 series of measurements (whose values span 0.8 eV), and the barrier for holes is within 0.1 eV of the median of 2 series of measurements (whose values span 0.8 eV). Nitrogen moves the valence edge, and this design may miss by another amount.", "quench_ps": 13.8, "partly_crystallised": false, "strongest_bragg_peak_of_the_cations": 0.258, "barriers_ev": {"electrons": 2.687, "holes": -0.031}, "r2scan_gap_at_one_k_point_ev": 0.497, "largest_force_left_ev_angstrom": 0.083, "structure_from_learned_potential": {"lattice_angstrom": [[9.567, 5.524, 0.0], [-9.567, 5.524, 0.0], [0.0, 0.0, 45.462]], "sites_fractional": [["Ga", 0.0031, 0.513, 0.6165], ["Ga", 0.17, 0.8419, 0.6184], ["Ga", 0.9983, 0.0093, 0.6189], ["Ga", 0.1592, 0.3359, 0.6196], ["Ga", 0.3272, 0.6755, 0.6145], ["Ga", 0.3328, 0.1723, 0.6142], ["Ga", 0.4968, 0.504, 0.6158], ["Ga", 0.6602, 0.8362, 0.6185], ["Ga", 0.5032, 0.0058, 0.6143], ["Ga", 0.6605, 0.3347, 0.6154], ["Ga", 0.8332, 0.6711, 0.6111], ["Ga", 0.8348, 0.1845, 0.6171], ["N", 0.1632, 0.6774, 0.6007], ["N", 0.3346, 0.005, 0.6027], ["N", 0.1635, 0.1718, 0.603], ["N", 0.3285, 0.5044, 0.6048], ["N", 0.501, 0.8372, 0.6015], ["N", 0.4973, 0.3398, 0.6014], ["N", 0.6665, 0.6732, 0.6036], ["N", 0.8294, 0.0072, 0.6063], ["N", 0.6662, 0.1733, 0.6011], ["N", 0.829, 0.5024, 0.6033], ["N", 0.9995, 0.8411, 0.6045], ["N", 0.0018, 0.345, 0.6023], ["Ga", 0.1659, 0.668, 0.559], ["Ga", 0.3334, 0.0, 0.5596], ["Ga", 0.1659, 0.168, 0.5601], ["Ga", 0.3313, 0.4995, 0.5605], ["Ga", 0.5003, 0.8337, 0.5592], ["Ga", 0.4999, 0.3339, 0.559], ["Ga", 0.6655, 0.6676, 0.5593], ["Ga", 0.8327, 0.0012, 0.5611], ["Ga", 0.667, 0.1673, 0.559], ["Ga", 0.8333, 0.4988, 0.5593], ["Ga", 0.0023, 0.8362, 0.5599], ["Ga", 0.0008, 0.3348, 0.56], ["N", 0.0, 0.5, 0.546], ["N", 0.1667, 0.8333, 0.546], ["N", 0.0, 0.0, 0.546], ["N", 0.1667, 0.3333, 0.546], ["N", 0.3333, 0.6667, 0.546], ["N", 0.3333, 0.1667, 0.546], ["N", 0.5, 0.5, 0.546], ["N", 0.6667, 0.8333, 0.546], ["N", 0.5, 0.0, 0.546], ["N", 0.6667, 0.3333, 0.546], ["N", 0.8333, 0.6667, 0.546], ["N", 0.8333, 0.1667, 0.546], ["Ga", 0.0, 0.5, 0.5029], ["Ga", 0.1667, 0.8333, 0.5029], ["Ga", 0.0, 0.0, 0.5029], ["Ga", 0.1667, 0.3333, 0.5029], ["Ga", 0.3333, 0.6667, 0.5029], ["Ga", 0.3333, 0.1667, 0.5029], ["Ga", 0.5, 0.5, 0.5029], ["Ga", 0.6667, 0.8333, 0.5029], ["Ga", 0.5, 0.0, 0.5029], ["Ga", 0.6667, 0.3333, 0.5029], ["Ga", 0.8333, 0.6667, 0.5029], ["Ga", 0.8333, 0.1667, 0.5029], ["N", 0.1667, 0.6667, 0.4888], ["N", 0.3333, 1.0, 0.4888], ["N", 0.1667, 0.1667, 0.4888], ["N", 0.3333, 0.5, 0.4888], ["N", 0.5, 0.8333, 0.4888], ["N", 0.5, 0.3333, 0.4888], ["N", 0.6667, 0.6667, 0.4888], ["N", 0.8333, 1.0, 0.4888], ["N", 0.6667, 0.1667, 0.4888], ["N", 0.8333, 0.5, 0.4888], ["N", 0.0, 0.8333, 0.4888], ["N", 1.0, 0.3333, 0.4888], ["Ga", 0.1667, 0.6667, 0.4458], ["Ga", 0.3333, 1.0, 0.4458], ["Ga", 0.1667, 0.1667, 0.4458], ["Ga", 0.3333, 0.5, 0.4458], ["Ga", 0.5, 0.8333, 0.4458], ["Ga", 0.5, 0.3333, 0.4458], ["Ga", 0.6667, 0.6667, 0.4458], ["Ga", 0.8333, 1.0, 0.4458], ["Ga", 0.6667, 0.1667, 0.4458], ["Ga", 0.8333, 0.5, 0.4458], ["Ga", 0.0, 0.8333, 0.4458], ["Ga", 1.0, 0.3333, 0.4458], ["N", 0.0, 0.5, 0.4317], ["N", 0.1667, 0.8333, 0.4317], ["N", 0.0, 0.0, 0.4317], ["N", 0.1667, 0.3333, 0.4317], ["N", 0.3333, 0.6667, 0.4317], ["N", 0.3333, 0.1667, 0.4317], ["N", 0.5, 0.5, 0.4317], ["N", 0.6667, 0.8333, 0.4317], ["N", 0.5, 0.0, 0.4317], ["N", 0.6667, 0.3333, 0.4317], ["N", 0.8333, 0.6667, 0.4317], ["N", 0.8333, 0.1667, 0.4317], ["Ga", 0.0, 0.5, 0.3887], ["Ga", 0.1667, 0.8333, 0.3887], ["Ga", 0.0, 0.0, 0.3887], ["Ga", 0.1667, 0.3333, 0.3887], ["Ga", 0.3333, 0.6667, 0.3887], ["Ga", 0.3333, 0.1667, 0.3887], ["Ga", 0.5, 0.5, 0.3887], ["Ga", 0.6667, 0.8333, 0.3887], ["Ga", 0.5, 0.0, 0.3887], ["Ga", 0.6667, 0.3333, 0.3887], ["Ga", 0.8333, 0.6667, 0.3887], ["Ga", 0.8333, 0.1667, 0.3887], ["N", 0.1667, 0.6667, 0.3746], ["N", 0.3333, 1.0, 0.3746], ["N", 0.1667, 0.1667, 0.3746], ["N", 0.3333, 0.5, 0.3746], ["N", 0.5, 0.8333, 0.3746], ["N", 0.5, 0.3333, 0.3746], ["N", 0.6667, 0.6667, 0.3746], ["N", 0.8333, 1.0, 0.3746], ["N", 0.6667, 0.1667, 0.3746], ["N", 0.8333, 0.5, 0.3746], ["N", 0.0, 0.8333, 0.3746], ["N", 1.0, 0.3333, 0.3746], ["H", 0.3333, 1.0, 0.3521], ["H", 0.1667, 0.1667, 0.3521], ["H", 0.3333, 0.5, 0.3521], ["H", 0.5, 0.8333, 0.3521], ["H", 0.6667, 0.6667, 0.3521], ["H", 0.6667, 0.1667, 0.3521], ["H", 0.8333, 0.5, 0.3521], ["H", 0.0, 0.8333, 0.3521], ["H", 1.0, 0.3333, 0.3521], ["Ga", 0.0058, 0.4977, 0.9998], ["Ga", 0.1745, 0.8363, 0.0003], ["Ga", 0.0073, 0.9978, 0.0018], ["Ga", 0.1734, 0.3302, 0.0002], ["Ga", 0.3348, 0.6633, 0.9998], ["Ga", 0.3421, 0.1659, 0.0021], ["Ga", 0.5035, 0.4984, 0.9988], ["Ga", 0.673, 0.8234, 0.9971], ["Ga", 0.5099, 0.9956, 0.0018], ["Ga", 0.6749, 0.3378, 0.0027], ["Ga", 0.8383, 0.6631, 0.0022], ["Ga", 0.84, 0.161, 0.9991], ["N", 0.1699, 0.6669, 0.0137], ["N", 0.3436, 0.9998, 0.0149], ["N", 0.1742, 0.1652, 0.0149], ["N", 0.3364, 0.499, 0.0138], ["N", 0.5065, 0.8261, 0.0137], ["N", 0.5048, 0.334, 0.0147], ["N", 0.6696, 0.6597, 0.0146], ["N", 0.8361, 0.9927, 0.0135], ["N", 0.6743, 0.1667, 0.0133], ["N", 0.8424, 0.499, 0.0157], ["N", 0.0069, 0.8318, 0.0146], ["N", 0.0046, 0.3294, 0.0133], ["Ga", 0.1669, 0.6665, 0.057], ["Ga", 0.3345, 0.9998, 0.0577], ["Ga", 0.1675, 0.1667, 0.0577], ["Ga", 0.3338, 0.4999, 0.0569], ["Ga", 0.5009, 0.8313, 0.0569], ["Ga", 0.5005, 0.3343, 0.0575], ["Ga", 0.6663, 0.666, 0.0571], ["Ga", 0.8327, 0.9982, 0.0567], ["Ga", 0.6681, 0.1666, 0.0571], ["Ga", 0.835, 0.5004, 0.058], ["Ga", 0.0011, 0.8332, 0.0575], ["Ga", 0.0004, 0.3327, 0.0567], ["N", 0.0, 0.5, 0.0712], ["N", 0.1667, 0.8333, 0.0712], ["N", 0.0, 0.0, 0.0712], ["N", 0.1667, 0.3333, 0.0712], ["N", 0.3333, 0.6667, 0.0712], ["N", 0.3333, 0.1667, 0.0712], ["N", 0.5, 0.5, 0.0712], ["N", 0.6667, 0.8333, 0.0712], ["N", 0.5, 0.0, 0.0712], ["N", 0.6667, 0.3333, 0.0712], ["N", 0.8333, 0.6667, 0.0712], ["N", 0.8333, 0.1667, 0.0712], ["Ga", 0.0, 0.5, 0.1143], ["Ga", 0.1667, 0.8333, 0.1143], ["Ga", 0.0, 0.0, 0.1143], ["Ga", 0.1667, 0.3333, 0.1143], ["Ga", 0.3333, 0.6667, 0.1143], ["Ga", 0.3333, 0.1667, 0.1143], ["Ga", 0.5, 0.5, 0.1143], ["Ga", 0.6667, 0.8333, 0.1143], ["Ga", 0.5, 0.0, 0.1143], ["Ga", 0.6667, 0.3333, 0.1143], ["Ga", 0.8333, 0.6667, 0.1143], ["Ga", 0.8333, 0.1667, 0.1143], ["N", 0.1667, 0.6667, 0.1283], ["N", 0.3333, 1.0, 0.1283], ["N", 0.1667, 0.1667, 0.1283], ["N", 0.3333, 0.5, 0.1283], ["N", 0.5, 0.8333, 0.1283], ["N", 0.5, 0.3333, 0.1283], ["N", 0.6667, 0.6667, 0.1283], ["N", 0.8333, 1.0, 0.1283], ["N", 0.6667, 0.1667, 0.1283], ["N", 0.8333, 0.5, 0.1283], ["N", 0.0, 0.8333, 0.1283], ["N", 1.0, 0.3333, 0.1283], ["Ga", 0.1667, 0.6667, 0.1714], ["Ga", 0.3333, 1.0, 0.1714], ["Ga", 0.1667, 0.1667, 0.1714], ["Ga", 0.3333, 0.5, 0.1714], ["Ga", 0.5, 0.8333, 0.1714], ["Ga", 0.5, 0.3333, 0.1714], ["Ga", 0.6667, 0.6667, 0.1714], ["Ga", 0.8333, 1.0, 0.1714], ["Ga", 0.6667, 0.1667, 0.1714], ["Ga", 0.8333, 0.5, 0.1714], ["Ga", 0.0, 0.8333, 0.1714], ["Ga", 1.0, 0.3333, 0.1714], ["N", 0.0, 0.5, 0.1855], ["N", 0.1667, 0.8333, 0.1855], ["N", 0.0, 0.0, 0.1855], ["N", 0.1667, 0.3333, 0.1855], ["N", 0.3333, 0.6667, 0.1855], ["N", 0.3333, 0.1667, 0.1855], ["N", 0.5, 0.5, 0.1855], ["N", 0.6667, 0.8333, 0.1855], ["N", 0.5, 0.0, 0.1855], ["N", 0.6667, 0.3333, 0.1855], ["N", 0.8333, 0.6667, 0.1855], ["N", 0.8333, 0.1667, 0.1855], ["Ga", 0.0, 0.5, 0.2285], ["Ga", 0.1667, 0.8333, 0.2285], ["Ga", 0.0, 0.0, 0.2285], ["Ga", 0.1667, 0.3333, 0.2285], ["Ga", 0.3333, 0.6667, 0.2285], ["Ga", 0.3333, 0.1667, 0.2285], ["Ga", 0.5, 0.5, 0.2285], ["Ga", 0.6667, 0.8333, 0.2285], ["Ga", 0.5, 0.0, 0.2285], ["Ga", 0.6667, 0.3333, 0.2285], ["Ga", 0.8333, 0.6667, 0.2285], ["Ga", 0.8333, 0.1667, 0.2285], ["N", 0.1667, 0.6667, 0.2426], ["N", 0.3333, 1.0, 0.2426], ["N", 0.1667, 0.1667, 0.2426], ["N", 0.3333, 0.5, 0.2426], ["N", 0.5, 0.8333, 0.2426], ["N", 0.5, 0.3333, 0.2426], ["N", 0.6667, 0.6667, 0.2426], ["N", 0.8333, 1.0, 0.2426], ["N", 0.6667, 0.1667, 0.2426], ["N", 0.8333, 0.5, 0.2426], ["N", 0.0, 0.8333, 0.2426], ["N", 1.0, 0.3333, 0.2426], ["H", 0.3333, 1.0, 0.265], ["H", 0.1667, 0.1667, 0.265], ["H", 0.3333, 0.5, 0.265], ["H", 0.5, 0.8333, 0.265], ["H", 0.6667, 0.6667, 0.265], ["H", 0.6667, 0.1667, 0.265], ["H", 0.8333, 0.5, 0.265], ["H", 0.0, 0.8333, 0.265], ["H", 1.0, 0.3333, 0.265], ["Hf", 0.858, 0.78, 0.9284], ["Hf", 0.9791, 0.3949, 0.6856], ["N", 0.528, 0.8433, 0.8032], ["O", 0.6415, 0.735, 0.7583], ["O", 0.2662, 0.8614, 0.7688], ["O", 0.0279, 0.5699, 0.6548], ["Al", 0.0087, 0.7636, 0.8377], ["O", 0.7686, 0.6796, 0.6898], ["N", 0.4332, 0.5229, 0.7973], ["O", 0.6803, 0.7774, 0.9582], ["Al", 0.0129, 0.1404, 0.9376], ["N", 0.7113, 0.5101, 0.7461], ["N", 0.4977, 0.3458, 0.7108], ["O", 0.5157, 0.4938, 0.6562], ["O", 0.9642, 0.593, 0.8513], ["O", 0.9976, 0.4918, 0.9586], ["O", 0.257, 0.6189, 0.7484], ["Hf", 0.1589, 0.4893, 0.9291], ["O", 0.5842, 0.1603, 0.924], ["Al", 0.4321, 0.6649, 0.8201], ["N", 0.1265, 0.5822, 0.8951], ["N", 0.7534, 0.1036, 0.8991], ["O", 0.1805, 0.5512, 0.6934], ["Hf", 0.8896, 0.6626, 0.7212], ["Al", 0.7289, 0.9257, 0.8938], ["O", 0.552, 0.0151, 0.6545], ["N", 0.2448, 0.6315, 0.8097], ["Al", 0.4588, 0.3874, 0.8166], ["O", 0.0836, 0.9163, 0.8058], ["Al", 0.139, 0.7657, 0.8976], ["O", 0.841, 0.9227, 0.8003], ["Al", 0.4631, 0.2788, 0.8765], ["O", 0.6933, 0.1346, 0.8218], ["N", 0.0161, 0.123, 0.8568], ["Al", 0.4838, 0.3296, 0.6716], ["Hf", 0.2707, 0.0516, 0.7914], ["O", 0.99, 0.6109, 0.7592], ["O", 0.9083, 0.3416, 0.8681], ["O", 0.5584, 0.8129, 0.912], ["O", 0.836, 0.1285, 0.9587], ["Al", 0.0506, 0.1731, 0.6852], ["O", 0.4745, 0.9334, 0.8623], ["Hf", 0.541, 0.5389, 0.7481], ["O", 0.6139, 0.3004, 0.6551], ["O", 0.1743, 0.3158, 0.9596], ["O", 0.8746, 0.6829, 0.8067], ["Al", 0.3372, 0.6335, 0.7138], ["O", 0.1076, 0.7384, 0.7105], ["Al", 0.9256, 0.8344, 0.7844], ["Al", 0.6809, 0.8831, 0.7786], ["Al", 0.1748, 0.7073, 0.6766], ["N", 0.9044, 0.9754, 0.9112], ["O", 0.5995, 0.7858, 0.6587], ["Al", 0.5326, 0.2665, 0.9416], ["O", 0.8622, 0.6562, 0.9624], ["O", 0.6189, 0.2735, 0.8656], ["Al", 0.9356, 0.205, 0.8825], ["N", 0.8755, 0.3959, 0.813], ["Al", 0.8543, 0.5073, 0.944], ["O", 0.6834, 0.6602, 0.9099], ["Al", 0.3504, 0.8241, 0.7971], ["Al", 0.1961, 0.0273, 0.9418], ["Al", 0.3409, 0.974, 0.8549], ["Al", 0.6775, 0.0732, 0.9375], ["Al", 0.939, 0.5139, 0.8866], ["O", 0.8267, 0.3109, 0.7578], ["O", 0.3286, 0.1131, 0.868], ["Al", 0.3536, 0.4893, 0.8736], ["O", 0.0344, 0.2877, 0.9145], ["Al", 0.7099, 0.2401, 0.8939], ["O", 0.6842, 0.3739, 0.9624], ["Al", 0.6599, 0.1809, 0.6718], ["Al", 0.4296, 0.789, 0.886], ["Al", 0.1841, 0.0335, 0.6723], ["Al", 0.6712, 0.3526, 0.7208], ["Al", 0.6045, 0.647, 0.6799], ["O", 0.4448, 0.4081, 0.8566], ["N", 0.0732, 0.3155, 0.801], ["O", 0.9498, 0.6613, 0.9107], ["O", 0.3101, 0.672, 0.9587], ["Hf", 0.8613, 0.2249, 0.7919], ["O", 0.3241, 0.8352, 0.909], ["O", 0.3027, 0.1276, 0.7532], ["O", 0.4031, 0.8077, 0.704], ["N", 0.6534, 0.1806, 0.7106], ["Hf", 0.0679, 0.4857, 0.8355], ["O", 0.3346, 0.1775, 0.6553], ["Al", 0.4818, 0.8482, 0.6705], ["O", 0.7552, 0.0504, 0.7615], ["O", 0.1759, 0.8249, 0.8588], ["Hf", 0.8129, 0.5, 0.7846], ["O", 0.9582, 0.8642, 0.8591], ["O", 0.1973, 0.4047, 0.8527], ["O", 0.8024, 0.4056, 0.9111], ["O", 0.2818, 0.2264, 0.8133], ["O", 0.8276, 0.2523, 0.6542], ["O", 0.1232, 0.9186, 0.9097], ["O", 0.4221, 0.662, 0.8597], ["O", 0.3745, 0.9821, 0.8164], ["Al", 0.5418, 0.6447, 0.9321], ["Hf", 0.2418, 0.4709, 0.7782], ["Al", 0.6898, 0.295, 0.8292], ["O", 0.4833, 0.6077, 0.7093], ["Al", 0.8753, 0.9466, 0.8405], ["N", 0.9484, 0.2203, 0.7088], ["O", 0.9362, 0.8249, 0.747], ["O", 0.1083, 0.3115, 0.6585], ["O", 0.0394, 0.0069, 0.9613], ["O", 0.177, 0.8755, 0.6596], ["Al", 0.0621, 0.0171, 0.8862], ["Al", 0.1458, 0.2502, 0.8311], ["Al", 0.3291, 0.3463, 0.9343], ["O", 0.0259, 0.0272, 0.6596], ["O", 0.3141, 0.391, 0.7456], ["O", 0.2254, 0.8863, 0.9601], ["O", 0.3229, 0.7445, 0.651], ["O", 0.4674, 0.3254, 0.9135], ["N", 0.7093, 0.9003, 0.8547], ["N", 0.351, 0.5059, 0.9134], ["Al", 0.3538, 0.8429, 0.9468], ["O", 0.1842, 0.1445, 0.7017], ["O", 0.4769, 0.4863, 0.9585], ["Al", 0.322, 0.2486, 0.7274], ["O", 0.361, 0.1731, 0.9599], ["Al", 0.7884, 0.1697, 0.7311], ["N", 0.6072, 0.3687, 0.806], ["Al", 0.1607, 0.716, 0.7467], ["Al", 0.6079, 0.961, 0.836], ["O", 0.8506, 0.4591, 0.7034], ["O", 0.5234, 0.9659, 0.9608], ["O", 0.1852, 0.1651, 0.9188]]}, "structure_after_r2scan": {"lattice_angstrom": [[9.567, 5.524, 0.0], [-9.567, 5.524, 0.0], [0.0, 0.0, 45.462]], "sites_fractional": [["Ga", 0.0012, 0.5106, 0.6172], ["Ga", 0.1687, 0.8382, 0.6194], ["Ga", 0.9959, 0.0063, 0.6191], ["Ga", 0.1559, 0.332, 0.62], ["Ga", 0.3245, 0.6719, 0.6142], ["Ga", 0.3301, 0.1695, 0.6147], ["Ga", 0.4945, 0.5011, 0.6164], ["Ga", 0.6571, 0.833, 0.6191], ["Ga", 0.5007, 0.0027, 0.6146], ["Ga", 0.658, 0.3318, 0.6162], ["Ga", 0.832, 0.669, 0.6128], ["Ga", 0.832, 0.1822, 0.6175], ["N", 0.1607, 0.6748, 0.6007], ["N", 0.3323, 0.0023, 0.6029], ["N", 0.1611, 0.1691, 0.6029], ["N", 0.3262, 0.5012, 0.6047], ["N", 0.499, 0.8348, 0.6014], ["N", 0.4951, 0.3372, 0.6015], ["N", 0.665, 0.6709, 0.6039], ["N", 0.8267, 0.0046, 0.6064], ["N", 0.6632, 0.1706, 0.6011], ["N", 0.8266, 0.5001, 0.6036], ["N", 0.9983, 0.8385, 0.6046], ["N", 0.9993, 0.3427, 0.6025], ["Ga", 0.1655, 0.6679, 0.5592], ["Ga", 0.333, 0.9996, 0.56], ["Ga", 0.1656, 0.1677, 0.5604], ["Ga", 0.331, 0.499, 0.5608], ["Ga", 0.5004, 0.8338, 0.5594], ["Ga", 0.4995, 0.3335, 0.5594], ["Ga", 0.6656, 0.6675, 0.5599], ["Ga", 0.8323, 0.0009, 0.5615], ["Ga", 0.6667, 0.1671, 0.5593], ["Ga", 0.8329, 0.4988, 0.5599], ["Ga", 0.0018, 0.8355, 0.5605], ["Ga", 0.0006, 0.3348, 0.5603], ["N", 0.0, 0.5, 0.546], ["N", 0.1667, 0.8333, 0.546], ["N", 0.0, 0.0, 0.546], ["N", 0.1667, 0.3333, 0.546], ["N", 0.3333, 0.6667, 0.546], ["N", 0.3333, 0.1667, 0.546], ["N", 0.5, 0.5, 0.546], ["N", 0.6667, 0.8333, 0.546], ["N", 0.5, 0.0, 0.546], ["N", 0.6667, 0.3333, 0.546], ["N", 0.8333, 0.6667, 0.546], ["N", 0.8333, 0.1667, 0.546], ["Ga", 0.0, 0.5, 0.5029], ["Ga", 0.1667, 0.8333, 0.5029], ["Ga", 0.0, 0.0, 0.5029], ["Ga", 0.1667, 0.3333, 0.5029], ["Ga", 0.3333, 0.6667, 0.5029], ["Ga", 0.3333, 0.1667, 0.5029], ["Ga", 0.5, 0.5, 0.5029], ["Ga", 0.6667, 0.8333, 0.5029], ["Ga", 0.5, 0.0, 0.5029], ["Ga", 0.6667, 0.3333, 0.5029], ["Ga", 0.8333, 0.6667, 0.5029], ["Ga", 0.8333, 0.1667, 0.5029], ["N", 0.1667, 0.6667, 0.4888], ["N", 0.3333, 1.0, 0.4888], ["N", 0.1667, 0.1667, 0.4888], ["N", 0.3333, 0.5, 0.4888], ["N", 0.5, 0.8333, 0.4888], ["N", 0.5, 0.3333, 0.4888], ["N", 0.6667, 0.6667, 0.4888], ["N", 0.8333, 1.0, 0.4888], ["N", 0.6667, 0.1667, 0.4888], ["N", 0.8333, 0.5, 0.4888], ["N", 0.0, 0.8333, 0.4888], ["N", 1.0, 0.3333, 0.4888], ["Ga", 0.1667, 0.6667, 0.4458], ["Ga", 0.3333, 1.0, 0.4458], ["Ga", 0.1667, 0.1667, 0.4458], ["Ga", 0.3333, 0.5, 0.4458], ["Ga", 0.5, 0.8333, 0.4458], ["Ga", 0.5, 0.3333, 0.4458], ["Ga", 0.6667, 0.6667, 0.4458], ["Ga", 0.8333, 1.0, 0.4458], ["Ga", 0.6667, 0.1667, 0.4458], ["Ga", 0.8333, 0.5, 0.4458], ["Ga", 0.0, 0.8333, 0.4458], ["Ga", 1.0, 0.3333, 0.4458], ["N", 0.0, 0.5, 0.4317], ["N", 0.1667, 0.8333, 0.4317], ["N", 0.0, 0.0, 0.4317], ["N", 0.1667, 0.3333, 0.4317], ["N", 0.3333, 0.6667, 0.4317], ["N", 0.3333, 0.1667, 0.4317], ["N", 0.5, 0.5, 0.4317], ["N", 0.6667, 0.8333, 0.4317], ["N", 0.5, 0.0, 0.4317], ["N", 0.6667, 0.3333, 0.4317], ["N", 0.8333, 0.6667, 0.4317], ["N", 0.8333, 0.1667, 0.4317], ["Ga", 0.0, 0.5, 0.3887], ["Ga", 0.1667, 0.8333, 0.3887], ["Ga", 0.0, 0.0, 0.3887], ["Ga", 0.1667, 0.3333, 0.3887], ["Ga", 0.3333, 0.6667, 0.3887], ["Ga", 0.3333, 0.1667, 0.3887], ["Ga", 0.5, 0.5, 0.3887], ["Ga", 0.6667, 0.8333, 0.3887], ["Ga", 0.5, 0.0, 0.3887], ["Ga", 0.6667, 0.3333, 0.3887], ["Ga", 0.8333, 0.6667, 0.3887], ["Ga", 0.8333, 0.1667, 0.3887], ["N", 0.1667, 0.6667, 0.3746], ["N", 0.3333, 1.0, 0.3746], ["N", 0.1667, 0.1667, 0.3746], ["N", 0.3333, 0.5, 0.3746], ["N", 0.5, 0.8333, 0.3746], ["N", 0.5, 0.3333, 0.3746], ["N", 0.6667, 0.6667, 0.3746], ["N", 0.8333, 1.0, 0.3746], ["N", 0.6667, 0.1667, 0.3746], ["N", 0.8333, 0.5, 0.3746], ["N", 0.0, 0.8333, 0.3746], ["N", 1.0, 0.3333, 0.3746], ["H", 0.3333, 1.0, 0.3521], ["H", 0.1667, 0.1667, 0.3521], ["H", 0.3333, 0.5, 0.3521], ["H", 0.5, 0.8333, 0.3521], ["H", 0.6667, 0.6667, 0.3521], ["H", 0.6667, 0.1667, 0.3521], ["H", 0.8333, 0.5, 0.3521], ["H", 0.0, 0.8333, 0.3521], ["H", 1.0, 0.3333, 0.3521], ["Ga", 0.0036, 0.4963, 0.9995], ["Ga", 0.1724, 0.8348, 0.0002], ["Ga", 0.0055, 0.9967, 0.0018], ["Ga", 0.1715, 0.3285, 0.0], ["Ga", 0.3328, 0.6614, 0.9996], ["Ga", 0.34, 0.1645, 0.0018], ["Ga", 0.5018, 0.4969, 0.9984], ["Ga", 0.6706, 0.8212, 0.9967], ["Ga", 0.5075, 0.9935, 0.0014], ["Ga", 0.6728, 0.3367, 0.0024], ["Ga", 0.8368, 0.6618, 0.0021], ["Ga", 0.8379, 0.1595, 0.999], ["N", 0.168, 0.6656, 0.0138], ["N", 0.342, 0.9987, 0.0149], ["N", 0.1729, 0.1641, 0.0151], ["N", 0.3349, 0.4976, 0.0138], ["N", 0.5048, 0.8247, 0.0137], ["N", 0.5029, 0.3324, 0.0147], ["N", 0.6681, 0.6581, 0.0145], ["N", 0.8342, 0.9912, 0.0136], ["N", 0.6721, 0.1652, 0.0132], ["N", 0.8407, 0.4973, 0.0157], ["N", 0.0056, 0.8307, 0.0147], ["N", 0.003, 0.3282, 0.0134], ["Ga", 0.1666, 0.6665, 0.0568], ["Ga", 0.3344, 0.9999, 0.0574], ["Ga", 0.1675, 0.1669, 0.0575], ["Ga", 0.3337, 0.5, 0.0566], ["Ga", 0.5009, 0.8312, 0.0566], ["Ga", 0.5002, 0.3342, 0.0573], ["Ga", 0.6661, 0.6657, 0.0568], ["Ga", 0.8324, 0.9979, 0.0565], ["Ga", 0.6677, 0.1665, 0.0568], ["Ga", 0.8349, 0.5001, 0.0578], ["Ga", 0.001, 0.8331, 0.0574], ["Ga", 0.0003, 0.3327, 0.0565], ["N", 0.0, 0.5, 0.0712], ["N", 0.1667, 0.8333, 0.0712], ["N", 0.0, 0.0, 0.0712], ["N", 0.1667, 0.3333, 0.0712], ["N", 0.3333, 0.6667, 0.0712], ["N", 0.3333, 0.1667, 0.0712], ["N", 0.5, 0.5, 0.0712], ["N", 0.6667, 0.8333, 0.0712], ["N", 0.5, 0.0, 0.0712], ["N", 0.6667, 0.3333, 0.0712], ["N", 0.8333, 0.6667, 0.0712], ["N", 0.8333, 0.1667, 0.0712], ["Ga", 0.0, 0.5, 0.1143], ["Ga", 0.1667, 0.8333, 0.1143], ["Ga", 0.0, 0.0, 0.1143], ["Ga", 0.1667, 0.3333, 0.1143], ["Ga", 0.3333, 0.6667, 0.1143], ["Ga", 0.3333, 0.1667, 0.1143], ["Ga", 0.5, 0.5, 0.1143], ["Ga", 0.6667, 0.8333, 0.1143], ["Ga", 0.5, 0.0, 0.1143], ["Ga", 0.6667, 0.3333, 0.1143], ["Ga", 0.8333, 0.6667, 0.1143], ["Ga", 0.8333, 0.1667, 0.1143], ["N", 0.1667, 0.6667, 0.1283], ["N", 0.3333, 1.0, 0.1283], ["N", 0.1667, 0.1667, 0.1283], ["N", 0.3333, 0.5, 0.1283], ["N", 0.5, 0.8333, 0.1283], ["N", 0.5, 0.3333, 0.1283], ["N", 0.6667, 0.6667, 0.1283], ["N", 0.8333, 1.0, 0.1283], ["N", 0.6667, 0.1667, 0.1283], ["N", 0.8333, 0.5, 0.1283], ["N", 0.0, 0.8333, 0.1283], ["N", 1.0, 0.3333, 0.1283], ["Ga", 0.1667, 0.6667, 0.1714], ["Ga", 0.3333, 1.0, 0.1714], ["Ga", 0.1667, 0.1667, 0.1714], ["Ga", 0.3333, 0.5, 0.1714], ["Ga", 0.5, 0.8333, 0.1714], ["Ga", 0.5, 0.3333, 0.1714], ["Ga", 0.6667, 0.6667, 0.1714], ["Ga", 0.8333, 1.0, 0.1714], ["Ga", 0.6667, 0.1667, 0.1714], ["Ga", 0.8333, 0.5, 0.1714], ["Ga", 0.0, 0.8333, 0.1714], ["Ga", 1.0, 0.3333, 0.1714], ["N", 0.0, 0.5, 0.1855], ["N", 0.1667, 0.8333, 0.1855], ["N", 0.0, 0.0, 0.1855], ["N", 0.1667, 0.3333, 0.1855], ["N", 0.3333, 0.6667, 0.1855], ["N", 0.3333, 0.1667, 0.1855], ["N", 0.5, 0.5, 0.1855], ["N", 0.6667, 0.8333, 0.1855], ["N", 0.5, 0.0, 0.1855], ["N", 0.6667, 0.3333, 0.1855], ["N", 0.8333, 0.6667, 0.1855], ["N", 0.8333, 0.1667, 0.1855], ["Ga", 0.0, 0.5, 0.2285], ["Ga", 0.1667, 0.8333, 0.2285], ["Ga", 0.0, 0.0, 0.2285], ["Ga", 0.1667, 0.3333, 0.2285], ["Ga", 0.3333, 0.6667, 0.2285], ["Ga", 0.3333, 0.1667, 0.2285], ["Ga", 0.5, 0.5, 0.2285], ["Ga", 0.6667, 0.8333, 0.2285], ["Ga", 0.5, 0.0, 0.2285], ["Ga", 0.6667, 0.3333, 0.2285], ["Ga", 0.8333, 0.6667, 0.2285], ["Ga", 0.8333, 0.1667, 0.2285], ["N", 0.1667, 0.6667, 0.2426], ["N", 0.3333, 1.0, 0.2426], ["N", 0.1667, 0.1667, 0.2426], ["N", 0.3333, 0.5, 0.2426], ["N", 0.5, 0.8333, 0.2426], ["N", 0.5, 0.3333, 0.2426], ["N", 0.6667, 0.6667, 0.2426], ["N", 0.8333, 1.0, 0.2426], ["N", 0.6667, 0.1667, 0.2426], ["N", 0.8333, 0.5, 0.2426], ["N", 0.0, 0.8333, 0.2426], ["N", 1.0, 0.3333, 0.2426], ["H", 0.3333, 1.0, 0.265], ["H", 0.1667, 0.1667, 0.265], ["H", 0.3333, 0.5, 0.265], ["H", 0.5, 0.8333, 0.265], ["H", 0.6667, 0.6667, 0.265], ["H", 0.6667, 0.1667, 0.265], ["H", 0.8333, 0.5, 0.265], ["H", 0.0, 0.8333, 0.265], ["H", 1.0, 0.3333, 0.265], ["Hf", 0.8531, 0.7733, 0.9278], ["Hf", 0.9677, 0.3884, 0.6864], ["N", 0.517, 0.8335, 0.8031], ["O", 0.6325, 0.7266, 0.7586], ["O", 0.2545, 0.852, 0.7691], ["O", 0.0252, 0.5674, 0.6552], ["Al", 0.9981, 0.7547, 0.8378], ["O", 0.7627, 0.6737, 0.6889], ["N", 0.4228, 0.5123, 0.797], ["O", 0.6747, 0.7706, 0.9583], ["Al", 0.0057, 0.1325, 0.9373], ["N", 0.7016, 0.5025, 0.7461], ["N", 0.4871, 0.3377, 0.7114], ["O", 0.5082, 0.4884, 0.6566], ["O", 0.9538, 0.5843, 0.8513], ["O", 0.9927, 0.4875, 0.9586], ["O", 0.246, 0.6106, 0.7485], ["Hf", 0.1513, 0.4813, 0.9284], ["O", 0.5782, 0.1568, 0.9245], ["Al", 0.4223, 0.6549, 0.8198], ["N", 0.1173, 0.5723, 0.8946], ["N", 0.7444, 0.0959, 0.8996], ["O", 0.1715, 0.538, 0.6934], ["Hf", 0.8797, 0.6546, 0.7215], ["Al", 0.7196, 0.9186, 0.8941], ["O", 0.5461, 0.0086, 0.6547], ["N", 0.235, 0.6214, 0.8097], ["Al", 0.4458, 0.3752, 0.8165], ["O", 0.0725, 0.9053, 0.8061], ["Al", 0.1307, 0.7566, 0.8973], ["O", 0.8302, 0.9131, 0.8006], ["Al", 0.4542, 0.2698, 0.8763], ["O", 0.6832, 0.1235, 0.822], ["N", 0.004, 0.1123, 0.8571], ["Al", 0.4753, 0.3239, 0.6723], ["Hf", 0.2596, 0.0417, 0.7915], ["O", 0.9785, 0.6002, 0.7594], ["O", 0.8965, 0.3315, 0.8686], ["O", 0.5486, 0.7999, 0.9119], ["O", 0.8302, 0.1246, 0.9589], ["Al", 0.0413, 0.1662, 0.6854], ["O", 0.4636, 0.9229, 0.8623], ["Hf", 0.5306, 0.5304, 0.7496], ["O", 0.6037, 0.2931, 0.6552], ["O", 0.1685, 0.3104, 0.9596], ["O", 0.8621, 0.6721, 0.8069], ["Al", 0.3259, 0.6207, 0.7143], ["O", 0.0971, 0.7276, 0.7108], ["Al", 0.9139, 0.8242, 0.7847], ["Al", 0.671, 0.8746, 0.7788], ["Al", 0.1756, 0.7019, 0.6781], ["N", 0.8953, 0.968, 0.9115], ["O", 0.5934, 0.7812, 0.6591], ["Al", 0.5287, 0.2659, 0.9413], ["O", 0.8615, 0.6546, 0.9626], ["O", 0.6091, 0.2642, 0.8655], ["Al", 0.9257, 0.1956, 0.8826], ["N", 0.8632, 0.3843, 0.8134], ["Al", 0.8511, 0.5058, 0.9433], ["O", 0.678, 0.6478, 0.9104], ["Al", 0.34, 0.8152, 0.7972], ["Al", 0.1898, 0.0216, 0.9414], ["Al", 0.331, 0.9646, 0.855], ["Al", 0.6721, 0.071, 0.9376], ["Al", 0.9291, 0.5039, 0.8864], ["O", 0.8144, 0.3013, 0.7576], ["O", 0.3192, 0.1028, 0.8689], ["Al", 0.3441, 0.4797, 0.8733], ["O", 0.0264, 0.2796, 0.9144], ["Al", 0.7031, 0.2335, 0.8935], ["O", 0.6798, 0.3738, 0.9624], ["Al", 0.6513, 0.1749, 0.6723], ["Al", 0.4213, 0.7787, 0.8857], ["Al", 0.1771, 0.0283, 0.673], ["Al", 0.6603, 0.3435, 0.7215], ["Al", 0.5973, 0.641, 0.6807], ["O", 0.4345, 0.3978, 0.8564], ["N", 0.0627, 0.3075, 0.8015], ["O", 0.9431, 0.6507, 0.9112], ["O", 0.3038, 0.6668, 0.959], ["Hf", 0.8512, 0.2167, 0.7919], ["O", 0.3152, 0.8255, 0.9089], ["O", 0.2917, 0.1229, 0.7539], ["O", 0.3782, 0.7926, 0.7026], ["N", 0.6408, 0.1715, 0.7108], ["Hf", 0.0577, 0.4758, 0.8358], ["O", 0.3256, 0.1737, 0.6555], ["Al", 0.4736, 0.8411, 0.6707], ["O", 0.7443, 0.0404, 0.7612], ["O", 0.1655, 0.8164, 0.8589], ["Hf", 0.8003, 0.4889, 0.7849], ["O", 0.9465, 0.8536, 0.8595], ["O", 0.186, 0.3939, 0.853], ["O", 0.7939, 0.3981, 0.9113], ["O", 0.2685, 0.2144, 0.8139], ["O", 0.8186, 0.2488, 0.6539], ["O", 0.1109, 0.9078, 0.9101], ["O", 0.411, 0.6514, 0.8593], ["O", 0.3642, 0.9736, 0.8166], ["Al", 0.5357, 0.6368, 0.9314], ["Hf", 0.2296, 0.4617, 0.7785], ["Al", 0.6764, 0.2822, 0.8288], ["O", 0.4771, 0.6053, 0.7097], ["Al", 0.8631, 0.9362, 0.8408], ["N", 0.9349, 0.211, 0.708], ["O", 0.9266, 0.8157, 0.7473], ["O", 0.0995, 0.3025, 0.6583], ["O", 0.0361, 0.0041, 0.9617], ["O", 0.1758, 0.8736, 0.6602], ["Al", 0.0511, 0.0071, 0.886], ["Al", 0.1334, 0.2394, 0.8313], ["Al", 0.3221, 0.3389, 0.9341], ["O", 0.0193, 0.0208, 0.6596], ["O", 0.3021, 0.3858, 0.7448], ["O", 0.2225, 0.8838, 0.9601], ["O", 0.3177, 0.7381, 0.6504], ["O", 0.4601, 0.3198, 0.9132], ["N", 0.6975, 0.8892, 0.8552], ["N", 0.3434, 0.4979, 0.9132], ["Al", 0.3484, 0.8372, 0.9464], ["O", 0.1737, 0.1368, 0.7021], ["O", 0.471, 0.4803, 0.9585], ["Al", 0.3115, 0.2425, 0.7279], ["O", 0.3563, 0.171, 0.9598], ["Al", 0.7757, 0.16, 0.7311], ["N", 0.5929, 0.3547, 0.8056], ["Al", 0.149, 0.7061, 0.7472], ["Al", 0.5975, 0.9505, 0.8361], ["O", 0.8393, 0.4513, 0.7034], ["O", 0.5179, 0.9605, 0.9607], ["O", 0.1776, 0.1576, 0.9188]]}, "definitions": "The barrier for holes is the channel's valence edge less the insulator's, and that for electrons is the insulator's conduction edge less the channel's. By our own rule, the glass's valence edge passes over one filled level for every 20 anions, which in oxides usually puts it 0.2 to 0.7 eV under the highest, and with nitrogen can put it further. Its conduction edge passes over up to as many empty levels that are spread over fewer than ten atoms.", "run_times": ["r²SCAN and HSE06 on the channel's crystal (4 atoms): 11 s on 16 vCPUs (Intel Xeon).", "melt, quench and vibrations of the glass with PET-MAD, 6 runs (123 atoms): 2,396 to 3,025 s each on 4 vCPUs (AMD EPYC).", "r²SCAN relaxation of the glass in the DFT code, 6 runs (123 atoms): 190 to 722 s each on 16 vCPUs (Intel Xeon).", "levels of the glass in the DFT code, once with HSE06 and twice with dielectric-dependent PBE0, 6 runs (123 atoms): 408 to 781 s each on 16 vCPUs (Intel Xeon).", "melt and quench of the insulator on the channel with PET-MAD, 10 runs (299 atoms): 729 to 2,832 s each on 16 vCPUs (AMD EPYC, Intel Xeon).", "r²SCAN relaxation of the stack in the DFT code, 10 runs (389 atoms): 439 to 1,139 s each on 16 vCPUs (AMD EPYC, Intel Xeon)."]}